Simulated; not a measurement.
{"formula": "TlPbTiBr6", "space_group": "P1", "property": "electric field gradients and quadrupole couplings", "method": {"name": "r²SCAN+U+rVV10 (U = 1.4 eV on Ti)", "program": "dft", "known_error": "In our tests on 74 crystals, none a known magnet or with a U, 83 quadrupole couplings lay typically 10% from the measured ones, but small ones can be far off, and in four salts with nearly degenerate d orbitals Fe's Mössbauer splittings were mostly 1.6 to 3 times too large."}, "notes": ["The gradients are for atoms at rest. Vzz is the tensor's principal value of largest size. A coupling is the size of eQVzz/h, for the isotope's tabulated quadrupole moment Q (Stone, IAEA, INDC(NDS)-0833, 2021). A site's number counts its element's sites in the structure's order.", "Spin–orbit coupling is left out, which can move the gradients at and beside Tl and Pb. In our tests it moved some heavy elements' by next to nothing, and Bi's in Bi₂Se₃ by over half.", "We haven't compared a gradient at Tl and Pb with measurement, so the known error doesn't cover it.", "The gradients are those of the magnetic state, whose order, uneven filling of the orbitals or slight distortion can give a site a gradient or an asymmetry that the structure's symmetry forbids. Where it makes a site's atoms differ, the largest is given. An NQR line leaves out the hyperfine field of that order, which would split it.", "The remaining notes are on the crystal's structure and ground state.", "In our tests on five chlorides and bromides, the gap in r²SCAN with a U was up to 1.5 eV too narrow.", "r²SCAN+U+rVV10 can choose the wrong magnetic order, or give one to a crystal that really has none.", "A U can give moments to a compound with one d electron that really has none, as it does the metal SrVO₃, and VO₂, whose ions really pair.", "With a U, an order of the d orbitals can distort a crystal far more than it really does."], "caution": "Some of these results are doubtful; see the notes after them.", "values": {"sites": {"Tl": {"Vzz_1e21_V_per_m2": 6.15, "asymmetry": 0.24}, "Pb": {"Vzz_1e21_V_per_m2": -6.27, "asymmetry": 0.24}, "Ti": {"Vzz_1e21_V_per_m2": 7.06, "asymmetry": 0.25, "isotope": "49Ti", "quadrupole_coupling_size_MHz": 42.2, "highest_NQR_line_MHz": 8.99}, "Br1": {"Vzz_1e21_V_per_m2": -11.1, "asymmetry": 0.73, "Vzz_axis": "at 89° to its shortest bond (to Ti)", "isotope": "79Br", "quadrupole_coupling_size_MHz": 82.7, "highest_NQR_line_MHz": 44.9}, "Br2": {"Vzz_1e21_V_per_m2": -11.2, "asymmetry": 0.81, "Vzz_axis": "at 88° to its shortest bond (to Ti)", "isotope": "79Br", "quadrupole_coupling_size_MHz": 83.9, "highest_NQR_line_MHz": 46.3}, "Br3": {"Vzz_1e21_V_per_m2": -11.4, "asymmetry": 0.61, "Vzz_axis": "at 87° to its shortest bond (to Ti)", "isotope": "79Br", "quadrupole_coupling_size_MHz": 84.9, "highest_NQR_line_MHz": 45.1}, "Br4": {"Vzz_1e21_V_per_m2": -11.7, "asymmetry": 0.93, "Vzz_axis": "at 88° to its shortest bond (to Ti)", "isotope": "79Br", "quadrupole_coupling_size_MHz": 87.3, "highest_NQR_line_MHz": 49.6}, "Br5": {"Vzz_1e21_V_per_m2": 12.2, "asymmetry": 0.66, "Vzz_axis": "towards a neighbouring Ti", "isotope": "79Br", "quadrupole_coupling_size_MHz": 91.4, "highest_NQR_line_MHz": 48.9}, "Br6": {"Vzz_1e21_V_per_m2": -13.5, "asymmetry": 0.75, "Vzz_axis": "at 88° to its shortest bond (to Ti)", "isotope": "79Br", "quadrupole_coupling_size_MHz": 100, "highest_NQR_line_MHz": 54.8}}}, "structure": {"cell": {"a": 5.995, "b": 7.231, "c": 7.241, "alpha": 61, "beta": 89.59, "gamma": 88.81}, "sites": [["Tl", "1a", 0, 0, 0], ["Pb", "1a", 0.6859, 0.6745, 0.6752], ["Ti", "1a", 0.7715, 0.3397, 0.3338], ["Br", "1a", 0.0271, 0.4476, 0], ["Br", "1a", 0.0266, 0.5556, 0.4428], ["Br", "1a", 0.0311, 0.0019, 0.5556], ["Br", "1a", 0.5388, 0.6779, 0.0876], ["Br", "1a", 0.5457, 0.1001, 0.2467], ["Br", "1a", 0.5475, 0.2576, 0.6739]], "relaxed_in": "r²SCAN+U+rVV10 (U = 1.4 eV on Ti)", "starting_structure": "a calculated one from the Alexandria database"}, "ground_state": {"method": "r²SCAN+U+rVV10", "program": "dft", "energy_above_hull_meV_per_atom": 23, "magnetic_order": "ferromagnetic", "kind_of_order_is_decided_in_this_method": false}, "notes_on_the_results": {"notes": ["By Löwdin's projections, Br4's p orbital along the axis of Vzz holds 1.87 electrons, and the two across it 1.77 each on average; Br5's p orbital along the axis of Vzz holds 1.73 electrons, and the two across it 1.83 each on average; Br6's p orbital along the axis of Vzz holds 1.88 electrons, and the two across it 1.77 each on average. These counts move charge from anions to cations, so they compare only between sites with like neighbours, and to about 0.03 electron. In our tests an imbalance of under 0.2 electron followed the gradient poorly.", "Where the asymmetry is near 1, Vzz's sign and axis say little.", "The remaining notes are on the crystal's structure and ground state.", "The crystal's relaxation moved far from the starting structure.", "The crystal's relaxation began in space group P312 with 9 atoms in the primitive cell, and didn't keep that symmetry.", "The magnetic order is undecided, since the lowest states are too close to rank with confidence.", "The gap depends on the order: in r²SCAN+U+rVV10 and on the same k-points, another state, with opposed spins and no net moment, has a gap that is 0.07 eV wider.", "The electrons with a U may settle in several states, and this is the lowest that a search found in this cell."]}, "run_times": {"this_property": ["r²SCAN+U+rVV10 single point with electric field gradients (9 atoms, 160 k-points, spin-polarised): 57 s on 16 vCPUs (Intel Xeon).", "r²SCAN+U+rVV10 single point (9 atoms, 160 k-points, spin-polarised): 86 s on 16 vCPUs (Intel Xeon).", "Together these used 38 vCPU-minutes."]}}